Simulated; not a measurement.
{"formula": "ZnTiO3", "space_group": "R3c", "property": "core-level shift in X-ray photoemission", "of": {"line": "Ti 2p", "reference": "titanium, in space group 194"}, "method": {"name": "r²SCAN without spin–orbit coupling, with a core electron taken out of one atom in a supercell of 80 atoms, and the valence electrons relaxed (ΔSCF). Our own script subtracts the reference crystal's result", "program": "VASP 6.6.1, with our DFT code and pydefect 0.10.1 for a charged supercell's images", "known_error": "In our tests on 16 lines of oxides with a gap, 11 shifts were 0.4 to 1.5 eV above the measured ones, by 1.1 on average, and the others, which were Ti's and those of the narrow-gap Bi₂O₂Se, were up to 0.8 below them."}, "notes": ["The hole leaves the supercell charged. The screening part includes a correction of +0.40 eV for its periodic images, with the electrons' permittivity of 5.1 to 5.7 that our DFT code gives in r²SCAN.", "Counted from the valence band's top, as the known error's measurements of such crystals are too, a shift tells as much of that top as of the atom's charge. Counted from the Fermi level, as most spectra are, the line would lie higher by up to that top's real distance from the conduction band. The top is r²SCAN's, whose error differs between kinds of state, so a small shift between two crystals with unlike tops may be the functional's.", "A positive shift is a higher binding energy than the reference's. The initial-state part is from the level's depth in the ground state, and the screening part is positive where the hole is screened less well than in the reference. Satellites, vibrations and surfaces are left out.", "The level's depth is from the crystal's own cell, and the screening part from two runs of the supercell with the same settings, with the hole and without. There the hole's atom is a species of its own, and the others may have softer PAW files.", "The reference was calculated at its measured structure.", "The remaining notes are on the crystal's structure and ground state.", "A real form can lie above another if it is made at high pressure or temperature. DFT can also misrank two forms, as r²SCAN puts rutile above anatase, and hcp Co above bcc.", "In a wide-gap oxide of Ti, V, Nb, Ta, Mo or W, the gap in r²SCAN is typically 0 to 15% below the measured edge of absorption, by our tests."], "structure": {"cell": {"a": 5.083, "c": 13.752}, "sites": [["Zn", "6a", 0, 0, 0], ["Ti", "6a", 0, 0, 0.2204], ["O", "18b", 0.0429, 0.3434, 0.2829]], "relaxed_in": "r²SCAN", "starting_structure": "a calculated one from the Materials Project"}, "values": {"binding_energy_from_the_valence_band_top_eV": 455.31, "binding_energy_shift_eV": 1.51, "initial_state_part_eV": -0.21, "screening_part_eV": 1.72, "counted_from": "the valence band's top", "reference_counted_from": "the Fermi level"}, "ground_state": {"method": "r²SCAN", "program": "our DFT code", "energy_above_hull_meV_per_atom": 35, "magnetic_order": "none"}, "notes_on_the_results": {"notes": ["The remaining notes are on the crystal's structure and ground state.", "Another structure of this formula, one from the Materials Project in space group R-3, lies 26 meV per atom below the crystal."]}, "run_times": {"this_property": ["Our DFT code, r²SCAN DFPT permittivity and Born charges with their ground state (10 atoms, 108 k-points, further k-points of its own for the field's response): 10 s on 4 vCPUs (AMD EPYC).", "pydefect, image-charge correction: 2 s on 4 vCPUs (Intel Xeon).", "Its runs, timed or not, include those on its reference."]}}